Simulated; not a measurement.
{"formula": "BaMn2O4(O2)2", "space_group": "Fddd", "property": "phonon spectrum", "method": {"name": "harmonic phonons by finite displacements in r²SCAN", "program": "The DFT code for the forces and phonopy 4.13 for the interpolation, with our own scripts for the force constants and sums", "known_error": "In our tests of r²SCAN on magnetic insulators, mostly with a U, the highest optical frequency at Γ, without any longitudinal shift, was typically 1% from the measured one and at worst 35% (17 crystals), and the entropy, which lacks the spins' part, up to 22% too low (4)."}, "notes": ["The force constants are from frozen waves at 6 distinct wavevectors, on a superlattice that is at least 10 Å across.", "Its magnetic state has less symmetry than its space group, as has any distortion that comes with it, which can split modes, and where it makes two kinds of one named point, the softer is listed.", "The LO–TO splitting is from Born charges and ε∞ found by perturbation theory with PBEsol+U, on the crystal as relaxed in PBEsol+U, with a U of 3.9 eV on Mn, so the longitudinal modes and the highest frequency are less sure than the rest.", "The optical frequencies at Γ are without the shift of the longitudinal modes.", "The sums over the modes are given whether or not the crystal survives to each temperature, and leave out anharmonicity, thermal expansion and the spins' part.", "An instability between the calculated wavevectors could be missed, as could a weak one to a uniform strain.", "The Debye temperature is that of a Debye spectrum with the same mean frequency, and can lie far from the usual one, which rests on the sound waves.", "The dispersion's lines are in the reciprocal axes of the conventional cell, and run from Γ up to the wave that doubles the primitive cell. A point with * is interpolated, which is least sure for the lowest branches, and can make a real mode imaginary. At ζ = 0 the longitudinal modes have their shift for that direction. The moments make some equivalent directions unlike. Each line is only one of those, and its indices don't say which.", "Wavevectors q are in the reciprocal axes of the conventional cell. After ≡ comes the shortest equivalent one.", "The remaining notes are on the crystal's structure and ground state.", "r²SCAN can choose the wrong magnetic order, or give one to a crystal that really has none."], "caution": "The crystal's structure or ground state is in some doubt; see the notes after the results.", "structure": {"origin_choice": 2, "cell": {"a": 5.327, "b": 14.167, "c": 15.655}, "sites": [["Ba", "8a", 0.125, 0.125, 0.125], ["Mn", "16f", 0.125, 0.379, 0.125], ["O", "32h", 0.0021, 0.1215, 0.4916], ["O", "32h", 0.1189, 0.0387, 0.8998]], "relaxed_in": "r²SCAN", "starting_structure": "a calculated one from the Open Quantum Materials Database"}, "values": {"has_imaginary_modes": false, "highest_frequency_cm-1": 1147, "optical_frequencies_at_gamma_cm-1": [38, 50, 54, 64, 78, 80, 81, 87, 109, 129, 139, 185, 188, 194, 195, 203, 204, 257, 257, 268, 277, 277, 285, 287, 291, 318, 319, 331, 339, 342, 342, 354, 356, 397, 399, 407, 410, 416, 416, 433, 435, 473, 475, 506, 506, 534, 543, 572, 573, 594, 594, 605, 609, 650, 660, 664, 665, 672, 676, 1132, 1140, 1141, 1142], "highest_longitudinal_frequency_at_gamma_cm-1": 1143, "frequencies_at_zone_boundary_cm-1": {"q = (0, 0, 1)": [29, 29, 52, 52, 59, 59, 67, 67, 89, 89, 95, 95, 133, 133, 186, 186, 195, 195, 204, 204, 256, 256, 276, 276, 278, 278, 290, 290, 319, 319, 338, 338, 343, 343, 355, 355, 399, 399, 411, 411, 416, 416, 434, 434, 474, 474, 506, 506, 538, 538, 573, 573, 594, 594, 608, 608, 658, 658, 667, 667, 671, 671, 1138, 1138, 1147, 1147], "q = (0, 1, 0)": [33, 33, 50, 50, 66, 66, 86, 86, 95, 95, 108, 108, 131, 131, 186, 186, 200, 200, 203, 203, 257, 257, 276, 276, 279, 279, 288, 288, 318, 318, 336, 336, 343, 343, 355, 355, 396, 396, 408, 408, 416, 416, 434, 434, 469, 469, 506, 506, 544, 544, 573, 573, 594, 594, 610, 610, 658, 658, 661, 661, 706, 706, 1136, 1136, 1140, 1140], "q = (1/2, 1/2, 1/2)": [44, 47, 76, 78, 88, 91, 96, 99, 105, 110, 115, 122, 127, 132, 152, 156, 157, 164, 254, 254, 254, 257, 276, 276, 280, 284, 327, 328, 330, 330, 335, 337, 337, 338, 358, 359, 360, 361, 407, 408, 408, 409, 490, 492, 493, 493, 567, 569, 573, 575, 585, 588, 589, 593, 623, 624, 625, 627, 644, 647, 660, 678, 1130, 1135, 1135, 1139], "q = (1, 0, 0) ≡ (0, 1, 1)": [56, 57, 57, 58, 64, 66, 82, 82, 82, 86, 112, 114, 129, 131, 186, 186, 199, 202, 204, 204, 250, 264, 276, 277, 279, 281, 289, 292, 313, 324, 335, 337, 342, 343, 354, 355, 396, 397, 411, 411, 415, 415, 434, 435, 468, 469, 506, 506, 545, 546, 572, 573, 594, 594, 605, 613, 657, 657, 660, 660, 685, 697, 1137, 1137, 1142, 1143]}, "dispersion_cm-1": {"(ζ, 0, 0)": {"ζ = 0": [0, 0, 0, 38, 50, 54, 64, 78, 81, 81, 87, 113, 129, 139, 185, 188, 194, 195, 203, 204, 257, 257, 268, 277, 277, 285, 288, 291, 318, 319, 331, 339, 343, 343, 354, 356, 397, 399, 407, 410, 416, 416, 433, 473, 474, 506, 506, 515, 543, 572, 573, 581, 594, 597, 605, 609, 650, 660, 664, 665, 672, 676, 1132, 1140, 1141, 1142], "ζ = 1/2*": [45, 47, 77, 83, 87, 90, 96, 100, 103, 107, 119, 122, 129, 133, 154, 155, 157, 163, 253, 255, 256, 256, 273, 277, 280, 285, 326, 326, 330, 330, 335, 335, 338, 339, 358, 359, 360, 361, 407, 408, 408, 409, 491, 492, 492, 494, 566, 568, 572, 576, 585, 587, 588, 595, 621, 626, 627, 627, 646, 649, 653, 680, 1131, 1132, 1137, 1138], "ζ = 1": [56, 57, 57, 58, 64, 66, 82, 82, 82, 86, 112, 114, 129, 131, 186, 186, 199, 202, 204, 204, 250, 264, 276, 277, 279, 281, 289, 292, 313, 324, 335, 337, 342, 343, 354, 355, 396, 397, 411, 411, 415, 415, 434, 435, 468, 469, 506, 506, 545, 546, 572, 573, 594, 594, 605, 613, 657, 657, 660, 660, 685, 697, 1137, 1137, 1142, 1143]}, "(0, ζ, 0)": {"ζ = 0": [0, 0, 0, 38, 50, 54, 64, 78, 80, 81, 87, 109, 139, 156, 185, 188, 194, 203, 204, 209, 257, 257, 268, 277, 277, 285, 287, 291, 318, 319, 331, 339, 342, 342, 354, 356, 397, 399, 407, 410, 416, 416, 433, 435, 473, 475, 506, 506, 534, 543, 572, 573, 594, 595, 609, 609, 660, 664, 665, 672, 676, 700, 1132, 1140, 1141, 1142], "ζ = 1/2*": [19, 24, 50, 54, 62, 64, 74, 80, 83, 85, 87, 105, 132, 153, 185, 187, 198, 203, 203, 204, 257, 257, 272, 277, 277, 284, 288, 290, 318, 318, 333, 338, 343, 343, 354, 356, 397, 398, 407, 409, 416, 416, 433, 435, 471, 472, 506, 506, 538, 545, 573, 573, 594, 594, 610, 610, 658, 659, 662, 666, 693, 704, 1133, 1140, 1140, 1141], "ζ = 1": [33, 33, 50, 50, 66, 66, 86, 86, 95, 95, 108, 108, 131, 131, 186, 186, 200, 200, 203, 203, 257, 257, 276, 276, 279, 279, 288, 288, 318, 318, 336, 336, 343, 343, 355, 355, 396, 396, 408, 408, 416, 416, 434, 434, 469, 469, 506, 506, 544, 544, 573, 573, 594, 594, 610, 610, 658, 658, 661, 661, 706, 706, 1136, 1136, 1140, 1140]}, "(0, 0, ζ)": {"ζ = 0": [0, 0, 0, 38, 50, 54, 64, 80, 81, 87, 109, 110, 129, 139, 185, 188, 194, 195, 203, 204, 257, 257, 268, 277, 277, 285, 287, 291, 318, 319, 339, 340, 342, 342, 354, 356, 397, 399, 407, 413, 416, 416, 433, 435, 473, 475, 506, 507, 534, 543, 572, 573, 594, 595, 605, 609, 650, 664, 665, 667, 672, 676, 1140, 1141, 1142, 1143], "ζ = 1/2*": [16, 28, 32, 37, 54, 66, 67, 75, 76, 87, 105, 105, 130, 137, 185, 187, 194, 195, 203, 204, 256, 257, 271, 277, 277, 283, 288, 291, 319, 319, 339, 339, 343, 343, 354, 356, 398, 399, 408, 412, 416, 416, 433, 435, 473, 475, 506, 507, 535, 542, 573, 573, 594, 595, 606, 609, 653, 663, 665, 668, 671, 674, 1139, 1139, 1145, 1145], "ζ = 1": [29, 29, 52, 52, 59, 59, 67, 67, 89, 89, 95, 95, 133, 133, 186, 186, 195, 195, 204, 204, 256, 256, 276, 276, 278, 278, 290, 290, 319, 319, 338, 338, 343, 343, 355, 355, 399, 399, 411, 411, 416, 416, 434, 434, 474, 474, 506, 506, 538, 538, 573, 573, 594, 594, 608, 608, 658, 658, 667, 667, 671, 671, 1138, 1138, 1147, 1147]}}, "density_of_states": {"bin_width_cm-1": 100, "percent_of_modes": [14, 15, 12, 17, 11, 13, 12, 0, 0, 0, 0, 6]}, "mean_frequency_cm-1": 393, "mean_frequency_by_element_cm-1": {"Ba": 86, "Mn": 315, "O": 450}, "debye_temperature_of_the_mean_frequency_K": 753, "widest_gap_cm-1": 423, "branch_groups": [{"branches": 34, "range_cm-1": [0, 344], "kinetic_energy_percent": {"O": 60, "Mn": 22, "Ba": 18}}, {"branches": 4, "range_cm-1": [352, 399], "kinetic_energy_percent": {"O": 66, "Mn": 34}}, {"branches": 4, "range_cm-1": [406, 416], "kinetic_energy_percent": {"O": 88, "Mn": 12}}, {"branches": 20, "range_cm-1": [433, 707], "kinetic_energy_percent": {"O": 87, "Mn": 13}}, {"branches": 4, "range_cm-1": [1130, 1147], "kinetic_energy_percent": {"O": 100}}], "zero_point_energy_meV_per_atom": 73.0, "vibrational_free_energy_meV_per_atom": {"50 K": 73, "100 K": 71, "200 K": 61, "298 K": 43, "600 K": -44, "1000 K": -214}, "vibrational_entropy_J_per_K_mol_atoms": {"50 K": 2.1, "100 K": 5.9, "200 K": 13.5, "298 K": 20.0, "600 K": 34.5, "1000 K": 46.5}, "isochoric_heat_capacity_J_per_K_mol_atoms": {"50 K": 3.6, "100 K": 7.7, "200 K": 14.4, "298 K": 18.3, "600 K": 22.6, "1000 K": 24.0}, "isochoric_specific_heat_at_298_K_J_per_g_K": 0.536, "mean_on_site_force_constant_N_per_m": {"Ba": 73, "Mn": 430, "O": 260}, "rms_displacement_along_one_axis_at_298_K_Å": {"Ba": 0.114, "Mn": 0.093, "O": 0.118}, "rms_displacement_along_one_axis_at_0_K_Å": {"Ba": 0.041, "Mn": 0.041, "O": 0.062}, "rms_displacement_by_axis_at_298_K_Å": {"Ba": {"a": 0.093, "b": 0.102, "c": 0.14}, "Mn": {"a": 0.064, "b": 0.098, "c": 0.11}, "O": {"a": 0.088, "b": 0.132, "c": 0.129}}}, "ground_state": {"method": "r²SCAN", "program": "dft", "energy_above_hull_meV_per_atom": 161, "magnetic_order": "antiferromagnetic"}, "notes_on_the_results": {"notes": ["The zone's boundary is listed only where a wave doubles the cell. The softest mode there has 42% of its kinetic energy on Ba, 29% on Mn and 29% on O, and moves the atoms mostly along b.", "The forces are those of its calculated antiferromagnetic order at 0 K.", "The remaining notes are on the crystal's structure and ground state.", "Another structure of this formula, one from the Materials Project in space group Fddd too but with its atoms arranged differently, lies 34 meV per atom below the crystal.", "In its magnetic order, a distortion strains the crystal by up to 0.2% and shifts atoms by up to 0.07 Å, which is averaged out in the structure that is given.", "Without a U, the gap in r²SCAN of a compound with moments on an open d shell can be several times too narrow."]}, "run_times": {"this_property": ["r²SCAN single point, 152 runs (spin-polarised): from 49 s (44 atoms, 96 k-points) to 3.2 min (88 atoms, 48 k-points) on 16 vCPUs (AMD EPYC), summing to 5.0 h.", "PBEsol+U single point, 3 runs (44 atoms, spin-polarised): from 13 s (18 k-points) to 33 s (96 k-points) on 16 vCPUs (AMD EPYC), summing to 72 s.", "PBEsol+U relaxation (44 atoms, 36 k-points, spin-polarised, 8 steps): 37 s on 16 vCPUs (AMD EPYC).", "PBEsol+U single point with band energies, 3 runs (44 atoms, 72 k-points, spin-polarised): from 42 s (bands at 25 k-points) to 81 s (bands at 82 k-points) on 16 vCPUs (AMD EPYC), summing to 2.8 min.", "PBEsol+U DFPT permittivity and Born charges with their ground state (44 atoms, 72 k-points, further k-points of its own for the field's response, spin-polarised): 3.6 min on 16 vCPUs (AMD EPYC).", "phonopy, phonon spectrum and thermal properties from given force constants (22 atoms): 10 s on 4 vCPUs (AMD EPYC).", "phonopy, phonon density of states from given force constants (22 atoms): 5 s on 4 vCPUs (AMD EPYC).", "phonopy, phonon dispersion from given force constants (22 atoms): 3 s on 4 vCPUs (AMD EPYC).", "Together these used 82 vCPU-hours."]}}